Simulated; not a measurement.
{"formula": "CaMn2O4", "space_group": "I4_1/a", "property": "magnetic ground state among collinear orders", "method": {"name": "r²SCAN+U (U = 1.7 eV on Mn)", "program": "dft", "known_error": "On oxides and halides with a U in our tests, it told rightly whether a magnet has a net moment or is an antiferromagnet in 158 of 184, missed measured ordered moments by 0.3 μB on average, and gave an order to 10 of 11 that really have none. Its competing phases and elements may have used any of our builds. Put on one zero, their energies agreed within 0.13 meV per atom in nine of ten, but about one magnetic run in fifty ended in another state."}, "notes": ["The moments are spins alone, and a site's is that within a sphere whose radius is about 0.4 of its atom's shortest bond.", "In our tests on oxides, the gap in r²SCAN with a U missed measured ones by 0.5 eV on average, and was about as often too wide as too narrow."], "caution": "Some of these results are doubtful; see the notes after them.", "values": {"magnetic_order": "ferromagnetic", "kind_of_order_is_decided_in_this_method": true, "net_moment_μB_per_formula_unit": 8.0, "magnetisation_T": 1.09, "site_moments_μB": {"Mn": 3.32}, "list_of_orders": [{"order": "parallel spins", "energy_meV_per_magnetic_atom": 0}, {"order": "spins opposed in half of the Mn–Mn pairs at 3.07 Å, 1/4 at 3.14 Å and half at 5.48 Å", "energy_meV_per_magnetic_atom": 2.2}, {"order": "spins opposed in all of the Mn–Mn pairs at 3.07 Å, half at 3.14 Å and none at 5.48 Å", "energy_meV_per_magnetic_atom": 2.7}, {"order": "spins opposed in all of the Mn–Mn pairs at 3.07 Å, half at 3.14 Å and all at 5.48 Å", "energy_meV_per_magnetic_atom": 4.6}]}, "measured": ["Measured on CaMn2O4 (orthorhombic, Pbcm): ordered moment 3.6 μB (for Mn, 4.2 K)."], "structure": {"origin_choice": 2, "cell": {"a": 6.14, "c": 9.08}, "sites": [["Ca", "4a", 0, 0.25, 0.125], ["Mn", "8d", 0, 0, 0.5], ["O", "16f", 0.0665, 0.0078, 0.7079]], "relaxed_in": "r²SCAN+U (U = 1.7 eV on Mn)", "starting_structure": "a calculated one from the Alexandria database"}, "ground_state": {"method": "r²SCAN+U", "program": "dft", "energy_above_hull_meV_per_atom": 68}, "notes_on_the_results": {"notes": ["By their coarse meshes of k-points, the list's energies can be several meV off.", "The crystal lies 68 meV per atom above another structure of this formula, a measured one (COD 9012372) in space group Pbcm.", "This is the lowest state found from eight collinear starts. The list's distances and energies, per Mn, are from rougher runs with fewer k-points, on the structure relaxed from parallel spins. With the two compared states relaxed and with the full k-points, the best other state lies 1.2 meV per Mn higher. The gap depends on the magnetic order: on the k-points of the final runs in r²SCAN+U, an order with opposed spins at +1.2 meV per Mn has a gap about 0.3 eV wider than the given order's. The list leaves out further states, from +9.2 up.", "The electrons with a U may settle in several states, and this is the lowest that a search found in this cell."]}}